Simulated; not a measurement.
{"formula": "Au3In2Ga", "space_group": "Cmcm", "property": "relaxed structure and formation energy", "method": {"name": "r²SCAN", "program": "our DFT code", "known_error": "On alloys and other crystals with few anions or none in our tests, it missed measured formation enthalpies by 0.05 eV per atom and volumes by 1.5% on average. Its competing phases and elements may have used any of our builds. Put on one zero, their energies agreed within 0.13 meV per atom in nine of ten, but about one magnetic run in fifty ended in another state."}, "notes": ["A learned potential took the relaxation's first steps, and DFT finished it. No distortion of lower symmetry was looked for, except any that an order of spins or orbitals brings, so the crystal may be unstable against one.", "The values with spin–orbit coupling rest on a further run, with no atom moved. All the others leave it out. In our tests on six compounds, our DFT code and VASP differed by 0.01 eV per atom on average in the coupling's effect on the formation energy.", "The hull is built from a list of measured and predicted phases of these elements, in the same method. Most of those were relaxed by a learned potential and then loosely by DFT, which in a few left the potential's cell as it was.", "In our tests the cohesive energies of 22 transition metals missed by 0.4 eV per atom on average, and a compound carries its elements' errors in proportion.", "The states at the Fermi level are averaged over about 0.1 eV.", "A label such as Au1 counts that element's sites, in the structure's order.", "The formation energy is relative to fcc Au, tetragonal In and α-Ga.", "Our list of phases has no other structure of this formula, so none was compared."], "values": {"formation_energy_eV_per_atom": -0.251, "energy_above_hull_meV_per_atom": 9, "cohesive_energy_eV_per_atom": 3.23, "band_gap_eV": 0.0, "states_at_fermi_level_per_eV_per_atom": 0.33, "unenhanced_sommerfeld_coefficient_mJ_per_K2_per_mol_of_atoms": 0.78, "density_g_per_cm3": 11.83, "volume_Å3_per_atom": 20.82, "magnetic_order": "none", "formation_energy_with_spin_orbit_eV_per_atom": -0.264, "band_gap_with_spin_orbit_eV": 0.0, "states_at_fermi_level_with_spin_orbit_per_eV_per_atom": 0.33, "dimensions_of_bonding": 3, "is_polar": false, "nearest_neighbours_Å": {"Au–Ga": 2.64, "Au–In": 2.84}, "neighbours": {"Au1": "2 Ga at 2.64 Å, 4 In at 2.84 Å and 2 Au at 2.87 Å", "Au2": "2 Ga at 2.66 Å, 4 In (2 at 2.85 and 2 at 2.86 Å) and 3 Au (2 at 2.87 and 1 at 3.36 Å)", "In": "6 Au (2 at 2.84, 2 at 2.85 and 2 at 2.86 Å) and 2 In at 3.54 Å", "Ga": "6 Au (2 at 2.64 and 4 at 2.66 Å) [distorted trigonal prism]"}, "shortest_distances_of_other_pairs_Å": {"In–Ga": 3.68}, "lowest_mixture_of_other_formulas": [{"formula": "AuIn", "space_group": "Cmcm", "share_of_atoms": 0.667, "formation_energy_eV_per_atom": -0.28, "structure_is_from": "our own calculations"}, {"formula": "AuGa", "space_group": "Pnma", "share_of_atoms": 0.333, "formation_energy_eV_per_atom": -0.219, "structure_is_from": "the Materials Project"}], "energy_above_that_mixture_meV_per_atom": 9}, "structure": {"cell": {"a": 11.803, "b": 7.364, "c": 5.75}, "sites": [["Au", "4a", 0, 0, 0], ["Au", "8e", 0.3578, 0, 0], ["In", "8g", 0.1778, 0.1712, 0.25], ["Ga", "4c", 0, 0.6999, 0.25]], "relaxed_in": "r²SCAN", "before_relaxation": {"source": "a calculated one from the Alexandria database", "space_group": "Cmcm", "cell": {"a": 12.099, "b": 7.495, "c": 5.757}, "sites": [["Au", "4a", 0, 0, 0], ["Au", "8e", 0.3561, 0, 0], ["In", "8g", 0.1769, 0.1706, 0.25], ["Ga", "4c", 0, 0.6977, 0.25]]}}, "notes_on_the_results": {"notes": ["The relaxed crystal is itself among the listed phases, one from Alexandria.", "No lower state came from starting with parallel spins."]}, "run_times": {"relaxation_and_ground_state": ["The learned potential PET-MAD, first guess at the structure, which DFT may not use (12 atoms): 13 s on 4 vCPUs (Intel Xeon).", "Our DFT code, r²SCAN single point, 5 runs (12 atoms): from 9 s (36 k-points, spin-polarised) to 37 s (360 k-points) on 4 vCPUs (Intel Xeon), summing to 97 s.", "Our DFT code, r²SCAN relaxation, 2 runs (12 atoms): 43 s (160 k-points, 5 steps) and 44 s (360 k-points, 6 steps) on 4 vCPUs.", "Our DFT code, r²SCAN single point with band energies (12 atoms, 192 k-points, bands at 166 k-points): 78 s on 4 vCPUs (Intel Xeon 6975P-C).", "Our DFT code, r²SCAN single point with density of states (12 atoms, 105 k-points, 840-point k-mesh for the density of states): 24 s on 4 vCPUs (AMD EPYC 9R45).", "Our DFT code, r²SCAN+SOC single point with density of states (12 atoms, 105 k-points, 840-point k-mesh for the density of states): 42 s on 16 vCPUs (AMD EPYC).", "Together these used 31 vCPU-minutes."]}}